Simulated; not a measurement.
{"formula": "KAgCoBr5", "space_group": "C2/c", "property": "altermagnetism and spin splitting", "method": {"name": "r²SCAN+U+rVV10 (U = 2.3 eV on Co)", "program": "dft", "known_error": "Its classing of a given order agreed with a second analysis for all 137 antiferromagnets in our tests, so it is as sure as the calculated order and structure."}, "notes": ["The remaining notes are on the crystal's structure and ground state.", "In our tests on five chlorides and bromides, the gap in r²SCAN with a U was up to 1.5 eV too narrow.", "r²SCAN+U+rVV10 can choose the wrong magnetic order, or give one to a crystal that really has none."], "structure": {"cell": {"a": 9.365, "b": 11.828, "c": 9.307, "beta": 110.7}, "sites": [["K", "4e", 0, 0.3657, 0.25], ["Ag", "4a", 0, 0, 0], ["Co", "4e", 0, 0.6952, 0.25], ["Br", "4e", 0, 0.0866, 0.25], ["Br", "8f", 0.133, 0.1938, 0.6173], ["Br", "8f", 0.174, 0.4152, 0.953]], "relaxed_in": "r²SCAN+U+rVV10 (U = 2.3 eV on Co)", "starting_structure": "a calculated one from the Alexandria database"}, "values": {"is_altermagnet": false, "largest_spin_moment_within_a_sphere_μB": 2.59, "best_other_order_less_best_altermagnet_meV_per_magnetic_atom": -2.0}, "ground_state": {"method": "r²SCAN+U+rVV10", "program": "dft", "energy_above_hull_meV_per_atom": 48, "magnetic_order": "antiferromagnetic"}, "notes_on_the_results": {"notes": ["In the calculated order, spins are parallel out to 5.46 Å, and opposed in all of the Co–Co pairs at 6.56 Å and in all at 7.54 Å. The real crystal's pattern can be another.", "It isn't an altermagnet, since a translation takes one spin's atoms to the other's, which makes the two spins' bands the same at every k-point. Of the orders that were searched, the best altermagnet lies 2 meV per Co higher. That compares the best order of each sort on the structure and k-points of the search's rougher runs, and so leaves out what each gains by relaxing."]}}